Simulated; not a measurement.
{"formula": "Ni2MnSb", "space_group": "Fm-3m", "property": "surface energy and work function", "of": {"face": "(1 1 1)", "terminations": ["Ni, with Sb at 0.87 Å beneath it as cut", "Mn, with Ni at 0.87 Å beneath it as cut"]}, "method": {"name": "r²SCAN on a slab", "program": "dft", "known_error": "In our r²SCAN tests on four faces of Fe and Ni, work functions were 0.25 to 1.0 eV too low, and Fe's mean surface energy matched measurement; other magnets' are untested."}, "notes": ["The slab was started in the crystal's magnetic order, and no other was tried at the face.", "The surface stress is rough: in our test on one face of a metal, it went from 0.8 to 1.9 N/m with the mesh and the thickness.", "The moments are sizes, for each element's outermost atoms, however deep those lie. Each is within a sphere whose radius is about 0.4 of its atom's shortest bond, so a change in that bond at the face changes the value by that alone.", "The cut breaks 25.4 Ni–Mn (2.61 Å), 19.1 Mn–Sb (3.01 Å), 19.1 Ni–Ni (3.01 Å) and 12.7 Ni–Sb (2.61 Å) bonds per nm², for the two new faces together.", "The slab's two sides differ, so its energy and stress are their means, and any pair of numbers is in the order of the terminations.", "The slab is bare and stoichiometric. A learned potential (PET-OMat) chose its cut and starting positions, from which r²SCAN relaxed it, with its middle held. A reconstruction may have been missed, and no other thickness was tried.", "The values leave out spin–orbit coupling.", "The remaining notes are on the crystal's structure and ground state.", "r²SCAN can give a metal moments that are too large, or that the real one lacks, and can choose the wrong order."], "values": {"mean_surface_energy_J_per_m2": 1.34, "work_function_eV": [4.16, 3.5], "mean_tensile_surface_stress_averaged_over_directions_N_per_m": 1.1, "outer_atoms_move_out_from_slab_middle_A": [{"Ni": -0.41}, {"Mn": -0.09}], "moment_within_spheres_of_topmost_atoms_μB": [{"Mn": 3.65}, {"Mn": 4.09}], "their_moment_within_spheres_in_the_crystal_μB": [{"Mn": 3.86}, {"Mn": 3.86}]}, "structure": {"cell": {"a": 6.029}, "sites": [["Ni", "8c", 0.25, 0.25, 0.25], ["Mn", "4a", 0, 0, 0], ["Sb", "4b", 0.5, 0.5, 0.5]], "relaxed_in": "r²SCAN", "starting_structure": "a measured one from the Crystallography Open Database", "slab": {"atoms": 12, "thickness_A": 10.4, "surface_cell": {"a": 4.26, "b": 4.26, "gamma": 120.0}}}, "ground_state": {"method": "r²SCAN", "program": "dft", "energy_above_hull_meV_per_atom": 109, "magnetic_order": "ferromagnetic"}, "notes_on_the_results": {"notes": ["Another cut of this face gives 1.27 J/m²."]}, "run_times": {"this_property": ["The learned potential PET-OMat, first guess at the structure, which DFT may not use (4 atoms): 7 s on 4 vCPUs (Intel Xeon).", "The learned potential PET-OMat, screening and relaxations of candidate slabs, 3 runs (at most 96 atoms): from 24 s (1 face) to 72 s (8 faces) on 16 vCPUs, summing to 2.3 min.", "r²SCAN relaxation in a fixed cell (20 atoms, 54 k-points, spin-polarised, cell with vacuum, 4 steps): 3.8 min on 4 vCPUs (Intel Xeon Platinum 8259CL).", "r²SCAN single point, 3 runs (spin-polarised): from 84 s (4 atoms, 3,627 k-points) to 2.7 min (20 atoms, 117 k-points, cell with vacuum) on 4 vCPUs, summing to 6.5 min.", "r²SCAN relaxation in a fixed cell, 5 runs (spin-polarised, cell with vacuum): from 26 s (12 atoms, 81 k-points, 5 steps) to 2.1 min (32 atoms, 45 k-points, 4 steps) on 16 vCPUs (AMD EPYC), summing to 5.4 min.", "r²SCAN single point, 6 runs (spin-polarised): from 18 s (12 atoms, 169 k-points, cell with vacuum) to 98 s (32 atoms, 91 k-points, cell with vacuum) on 16 vCPUs (AMD EPYC), summing to 6.2 min.", "r²SCAN single point, 2 runs (4 atoms, spin-polarised): 30 s (3,211 k-points) and 38 s (3,718 k-points) on 4 vCPUs (AMD EPYC).", "Together these used 4.5 vCPU-hours.", "These runs were for 6 cuts of its faces together."]}}